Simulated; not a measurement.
{"formula": "Si3C", "space_group": "P-4m2", "property": "surface energy and work function", "of": {"face": "(1 0 0)", "termination": "half a plane of SiC, with 2 Si at 1.71 Å beneath it as cut"}, "method": {"name": "r²SCAN on a slab", "program": "dft", "known_error": "In our r²SCAN tests, work functions were 0.2 eV too low on average and up to 0.7 (37 faces of 16 crystals), and five elements' mean surface energies within 21% of measurement; compounds' are untested."}, "notes": ["The surface stress is rough: in our test on one face of a metal, it went from 0.8 to 1.9 N/m with the mesh and the thickness.", "The cut leaves half of one plane on each side, and a face that ends in a whole plane can have very different values.", "The cut breaks 5.8 Si–C (1.99 Å) and 5.8 Si–Si (2.27 Å) bonds per nm², for the two new faces together.", "The slab is bare and stoichiometric. A learned potential (PET-OMat) chose its cut and starting positions, from which r²SCAN relaxed it. A reconstruction may have been missed, and no other thickness was tried."], "caution": "Some of these results are doubtful; see the notes after them.", "values": {"surface_energy_J_per_m2": 1.41, "work_function_eV": 4.92, "tensile_surface_stress_averaged_over_directions_N_per_m": 3.8, "outer_atoms_move_out_from_slab_middle_A": {"Si": -0.44, "C": -0.49}}, "structure": {"cell": {"a": 3.429, "c": 5}, "sites": [["Si", "1a", 0, 0, 0], ["Si", "2g", 0, 0.5, 0.297], ["C", "1c", 0.5, 0.5, 0.5]], "relaxed_in": "r²SCAN", "starting_structure": "an ordered model of a disordered alloy, made by putting other elements into a structure from the Materials Project or the Crystallography Open Database and relaxing it with the learned potential PET-OMat", "slab": {"atoms": 40, "thickness_A": 17.1, "surface_cell": {"a": 3.43, "b": 10.0, "gamma": 90.0}}}, "ground_state": {"method": "r²SCAN", "program": "dft", "energy_above_hull_meV_per_atom": 412, "magnetic_order": "none"}, "notes_on_the_results": {"notes": ["The final run leaves forces of up to 0.26 eV/Å, so the slab isn't fully relaxed.", "Another cut of this face gives 1.29 J/m², as the mean of its two sides."]}, "run_times": {"this_property": ["The learned potential PET-OMat, first guess at the structure, which DFT may not use (4 atoms): 13 s on 4 vCPUs (AMD EPYC).", "The learned potential PET-OMat, screening and relaxations of candidate slabs, 3 runs (at most 112 atoms): from 36 s (1 face) to 3.4 min (12 faces) on 16 vCPUs, summing to 4.7 min.", "r²SCAN relaxation in a fixed cell, 4 runs (cell with vacuum): from 18 s (20 atoms, 88 k-points, 5 steps) to 33 s (40 atoms, 44 k-points, 6 steps) on 16 vCPUs (AMD EPYC), summing to 99 s.", "r²SCAN single point, 5 runs: from 7 s (8 atoms, 1,664 k-points) to 59 s (40 atoms, 96 k-points, cell with vacuum) on 16 vCPUs (AMD EPYC), summing to 2.2 min.", "r²SCAN single point, 3 runs: from 19 s (4 atoms, 3,344 k-points) to 25 s (4 atoms, 3,312 k-points) on 4 vCPUs (AMD EPYC), summing to 68 s.", "Together these used 2.4 vCPU-hours.", "These runs were for 4 cuts of its faces together."]}}